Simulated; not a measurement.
{"formula": "Pb2O3", "space_group": "R-3", "property": "point defect", "of": {"defect": "N on O's site"}, "method": {"name": "r²SCAN+rVV10 supercell at one k-point, searched from several starting structures in PBEsol, corrected for its size, and set against HSE06's band edges", "program": "VASP 6.6.1, with our DFT code for the band edges and the permittivity, and pydefect 0.10.1 for the correction", "known_error": "Twenty-four acceptors' levels were 0.26 eV from measured ones on average, and mostly too deep; formation energies were 0.5 eV off for Schottky and Frenkel pairs, nearly all in halides, and a like calculation of neutral oxygen vacancies was 0.8 eV off."}, "notes": ["Charges from +3 to −1 were calculated, in a supercell of 60 atoms whose images lie 10.6 Å apart. There, at one mean-value k-point, away from Γ, VASP relaxed 18 defect structures with PBEsol, and then, with r²SCAN+rVV10, the best at each charge that the defect held. A relaxation stops, often at its first step in the second functional, once it is predicted to gain under 4 meV more in the first or 8 meV in the second, and that gain is counted. One that runs out of steps may have up to 50 meV left. The size correction (after Kumagai and Oba) uses a static permittivity of 15.2 to 15.6 by axis.", "The remaining notes are on the crystal's structure and ground state.", "The gap in r²SCAN+rVV10 is typically 20 to 30% too narrow, by our tests."], "caution": "Some of these results are doubtful; see the notes after them.", "structure": {"cell": {"a": 5.712, "c": 17.947}, "sites": [["Pb", "6c", 0, 0, 0.1242], ["Pb", "6c", 0, 0, 0.3381], ["O", "18f", 0.0082, 0.3648, 0.9338]], "relaxed_in": "r²SCAN+rVV10", "starting_structure": "a calculated one from the Open Quantum Materials Database"}, "values": {"host_band_gap_eV": 2.28, "stable_charges": [2, 1, 0, -1], "further_charges_may_be_stable": true, "transition_levels": [{"charges": "+2/+1", "above_valence_band_eV": 0.62, "below_conduction_band_eV": 1.65}, {"charges": "+1/0", "above_valence_band_eV": 0.75, "below_conduction_band_eV": 1.53}, {"charges": "0/-1", "above_valence_band_eV": 0.91, "below_conduction_band_eV": 1.37}], "formation_energy_with_fermi_level_at_valence_band_top_eV": {"+2": 3.56, "+1": 4.19, "0": 4.94, "-1": 5.85}, "formation_energy_with_fermi_level_in_mid_gap_eV": 4.71, "growth_for_these_energies": {"chemical_potentials_from_elements_at_0_K_eV": {"N": -1.03, "O": -0.43}, "in_equilibrium_with": ["the phases into which the crystal would decompose, in its place", "N₂ gas at 1000 K and 1 bar", "solid PbO₂ from the Materials Project", "solid Pb₃O₄ from the Materials Project"]}, "unpaired_electrons": {"+2": 1, "+1": 0, "0": 1, "-1": 0}, "capture_of_a_carrier": {"charge_before": 0, "captures": "electron", "zero_phonon_line_eV": 1.37, "relaxation_energy_eV": 0.48, "mean_phonon_energy_meV": 45, "huang_rhys_factor": null, "classical_barrier_to_nonradiative_capture_eV": 0.41, "emission_peak_if_radiative_eV": 0.89, "emission_width_at_300_K_eV": 0.41}}, "ground_state": {"method": "r²SCAN+rVV10", "program": "our DFT code", "energy_above_hull_meV_per_atom": 38, "magnetic_order": "none"}, "notes_on_the_results": {"notes": ["Aligned by the mean electrostatic potential, HSE06's valence-band top lies 0.38 eV below r²SCAN+rVV10's, and its conduction-band bottom 0.23 eV above r²SCAN+rVV10's, whose gap is 1.66 eV with the supercell's settings. These values leave out spin–orbit coupling, which narrows the ground state's gap by 0.06 eV. Unless it is said below, a deep level stays put while those edges move, so its depth changes by that edge's shift.", "It isn't clear whether one of its orbitals shifts with a band edge from r²SCAN to HSE06, which leaves its level (+3/+2) unsettled.", "At a charge of −1, it has 3 Pb at 2.18 to 2.32 Å, where O had 3 Pb at 2.17 to 2.31 Å. At a charge of 0, with one unpaired electron and 48% of the atoms' spin on one N, it has 4 Pb at 2.25 to 2.71 Å, where O had 3 Pb at 2.17 to 2.31 Å, and lies 0.4 Å off the site. At a charge of +1, it has 1 O at 1.20 Å and 1 Pb at 2.30 Å, where O had 3 Pb at 2.17 to 2.31 Å (of which 2 Pb are now 2.42 to 5.20 Å away), and lies 2.7 Å off the site, and one O atom has moved 0.8 Å away from the defect's site. At a charge of +2, with one unpaired electron and 85% of the atoms' spin on one N and one O, it has 1 O at 1.24 Å and 2 Pb at 2.25 to 2.31 Å, where O had 3 Pb at 2.17 to 2.31 Å (of which 1 Pb is now 4.77 Å away), and lies 2.4 Å off the site, and 2 O atoms have moved 0.8 to 0.9 Å off their sites. At a charge of +3, it has 1 O at 1.20 Å and 2 Pb at 2.30 to 2.36 Å, where O had 3 Pb at 2.17 to 2.31 Å (of which 1 Pb is now 4.68 Å away), and lies 2.4 Å off the site, and 2 O atoms have moved 0.8 Å off their sites.", "By these energies the crystal can't form from O₂ at 1000 K and 1 bar (−1.10 eV for O), so, of the growths that its competing phases allow, the one that needs the least of that gas is taken, whether or not it is the best. These energies put the crystal 33 meV per atom above its competing phases of other formulas, so it is taken as level with them, which narrows the chemical potentials' range or fixes them.", "At a charge of 0 the defect can capture an electron from the conduction-band bottom, which frees 1.37 eV. The atoms then move, by 5.0 amu^½ Å in mass-weighted distance, and give 0.48 eV to phonons, so the emission peaks at 0.89 eV. Of that relaxation, 0.20 eV is the correction for the cell's size, mostly for the ions' polarisation beyond it. The motion and its forces are only those within the cell. By the forces that set off that motion, the phonons' mean energy is 45 meV, and so the Huang–Rhys factor is 11. That makes the band 0.34 eV wide at half its height in the cold, and 0.41 eV at 300 K. The two states' parabolas cross 0.41 eV up, which is the classical barrier to capture without light. Any error in HSE06's gap passes into these energies. Stiff modes rule the phonons' mean energy, and far softer ones the atoms' motion, so that Huang–Rhys factor can't be trusted. In our tests in GaN, this method's emission peaks were 0.15 to 0.9 eV too low.", "At a charge of +3, +2 and +1 at least one starting structure didn't settle, or rearranged the whole cell, and is left out.", "The energy at a charge of +3 turns on whether one of its orbitals shifts with a band edge from r²SCAN to HSE06, so neither that nor its levels are settled. Whether a charge more positive than +2 is stable isn't known, since that turns on an energy that this method can't give.", "These numbers aren't settled, and are only for information. With the Fermi level at the valence-band top, the formation energy came out at 3.40 eV at a charge of +3. Counted from the valence-band top, the runs put the level (+3/+2) at 0.17 eV.", "The charges +1 and 0 are stable by 0.08 eV at most, which is within this method's error, so they may not all be stable. At a charge of +1, +2 and +3 it has moved so far that it is really an interstitial beside a vacancy. Only the nearest neighbours are listed, so longer bonds may be left out.", "The remaining notes are on the crystal's structure and ground state.", "The crystal lies 38 meV per atom above another structure of this formula, one from the Materials Project in space group P2_1/c."]}, "run_times": {"this_property": ["Our DFT code, r²SCAN single point, 2 runs (10 atoms): 4 s (4×4×4 k-mesh) and 11 s (245 k-points) on 4 vCPUs (AMD EPYC).", "Our DFT code, r²SCAN single point with band energies, 4 runs (10 atoms): from 5 s (100 k-points, bands at 4 k-points) to 10 s (4×4×4 k-mesh, bands at 72 k-points) on 4 vCPUs (AMD EPYC), summing to 29 s.", "Our DFT code, HSE06 single point with band energies (10 atoms, 4×4×4 k-mesh, bands at 4 k-points): 57 s on 16 vCPUs (AMD EPYC).", "Our DFT code, r²SCAN DFPT Γ-point phonons, permittivity and Born charges with their ground state (10 atoms, 98 k-points, further k-points of its own for the field's response): 32 s on 16 vCPUs (AMD EPYC).", "pydefect, finite-size charge corrections, 36 runs: 2 to 5 s each on 4 vCPUs (AMD EPYC), summing to 1.7 min.", "Its runs, timed or not, include those on the perfect crystal, and any on an element, but not those behind its hull of competing phases."]}}